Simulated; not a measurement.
{"formula": "Cu2MgSiS4", "space_group": "I-42m", "property": "point defect", "of": {"defect": "Al on Mg's site"}, "method": {"name": "HSE06 supercell at one k-point, with the atoms held where r²SCAN left them after a search in PBEsol, and corrected for its size", "program": "VASP 6.6.1, with our DFT code for the band gap and the permittivities, and pydefect 0.10.1 for the correction"}, "notes": ["Charges from +1 to −1 were calculated, in a supercell of 48 atoms whose images lie 9.9 Å apart. There, at one mean-value k-point, away from Γ, VASP relaxed eleven defect structures with PBEsol, and then, with r²SCAN, the best at each charge that the defect held. A relaxation stops, often at its first step in the second functional, once it is predicted to gain under 4 meV more in the first or 8 meV in the second, and that gain is counted. One that runs out of steps may have up to 50 meV left. The size correction (after Kumagai and Oba) uses a static permittivity of 8.2.", "Only the nearest neighbours are listed, so longer bonds may be left out.", "The remaining notes are on the crystal's structure and ground state.", "r²SCAN puts Cu's and Ag's filled d levels too high, so such a compound's gap is typically 0.6 to 1.1 eV too narrow, and can close."], "caution": "Some of these results are doubtful; see the notes after them.", "values": {"host_band_gap_eV": 2.98, "stable_charges": [1, 0, -1], "further_charges_may_be_stable": true, "transition_levels": [{"charges": "+1/0", "above_valence_band_eV": 2.39, "below_conduction_band_eV": 0.59}, {"charges": "0/-1", "above_valence_band_eV": 2.8, "below_conduction_band_eV": 0.18}]}, "structure": {"cell": {"a": 5.391, "c": 10.228}, "sites": [["Cu", "4d", 0, 0.5, 0.25], ["Mg", "2a", 0, 0, 0], ["Si", "2b", 0, 0, 0.5], ["S", "8i", 0.2249, 0.2249, 0.3742]], "relaxed_in": "r²SCAN", "starting_structure": "a calculated one from the Open Quantum Materials Database"}, "ground_state": {"method": "r²SCAN", "program": "our DFT code", "energy_above_hull_meV_per_atom": 3, "magnetic_order": "none"}, "notes_on_the_results": {"notes": ["VASP then ran HSE06 on four of the defect's structures and on the perfect cell, with the atoms held. Those are the states that were stable in r²SCAN or might become so, and the hybrid hasn't tested any other charge. The valence-band top is the perfect cell's highest level, moved by r²SCAN's step from its k-point to the true top, and the gap of 3.0 eV is HSE06's by our DFT code.", "As the Fermi level rises through the gap, the defect's charge goes from +1 to 0, then −1. (+1/0) lies 2.39 eV above the valence-band top and 0.59 eV below the conduction-band bottom. (0/−1) lies 2.80 eV above the valence-band top and 0.18 eV below the conduction-band bottom.", "Counting from the valence-band top, the study from r²SCAN's energies, in the same gap, has (+1/0) at 2.29 eV. That study's energy at a charge of 0 isn't plain r²SCAN's, whose self-interaction tends to spread a carrier. The trapped electron's energy is taken from its orbital, as calculated in the same structure without that carrier. Not all of that study's levels are settled.", "At a charge of +1, it has 4 S at 2.32 Å, where Mg had 4 S at 2.46 Å. At a charge of 0, with one unpaired electron and 59% of the atoms' spin on one Al and two Si, it has 4 S at 2.30 to 2.38 Å, where Mg had 4 S at 2.46 Å. At a charge of −1, it has 3 S at 2.43 Å and 2 Cu at 2.61 Å, where Mg had 4 S at 2.46 Å (of which 1 S is now 3.32 Å away), and lies 1.0 Å off the site.", "With self-interaction taken out, the study in r²SCAN traps an electron 0.69 eV from the conduction-band bottom, at a charge of 0. Methods can differ by half an eV or more on such a carrier, even on one structure.", "No starting structure put a second electron into the first one's distortion, so a state with two may lie lower than any here, which would deepen its level or add one.", "HSE06 often makes so wide a gap too narrow, by a few tenths of an eV or, in the widest, by over 2 eV, so levels may lie further from one edge or both than is given, and one just inside the true gap may be missed."], "on_the_method": {"known_error": "Twenty donors' levels were 0.13 eV from measured ones on average, but the eight deeper than 0.1 eV were 0.3 off and the worst 1.2."}}, "run_times": {"this_property": ["Our DFT code, r²SCAN single point (8 atoms, 75 k-points): 7 s on 4 vCPUs (Intel Xeon).", "Our DFT code, HSE06 single point with band energies (8 atoms, 75 k-points, bands at 4 k-points): 22 s on 16 vCPUs (Intel Xeon).", "Our DFT code, r²SCAN single point with band energies (8 atoms, 147 k-points, bands at 4 k-points): 7 s on 4 vCPUs (Intel Xeon).", "Our DFT code, r²SCAN DFPT Γ-point phonons, permittivity and Born charges with their ground state (8 atoms, 5×5×5 k-mesh, further k-points of its own for the field's response): 21 s on 16 vCPUs (AMD EPYC).", "pydefect, finite-size charge corrections, 18 runs: 2 to 3 s each on 4 vCPUs, summing to 45 s.", "Its runs, timed or not, include those on the perfect crystal, and the semilocal search for the defect's structures."]}}